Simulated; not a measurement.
{"formula": "Pd13Ge2", "space_group": "P-1", "property": "surface energy and work function", "of": {"face": "(0 2 3)", "termination": "Pd13Ge2, with Pd13Ge2 at 2.23 Å beneath it as cut"}, "method": {"name": "r²SCAN on a slab", "program": "dft", "known_error": "In our r²SCAN tests, work functions were 0.2 eV too low on average and up to 0.7 (37 faces of 16 crystals), and five elements' mean surface energies within 21% of measurement; compounds' are untested."}, "notes": ["The surface stress is rough: in our test on one face of a metal, it went from 0.8 to 1.9 N/m with the mesh and the thickness.", "The cut breaks 36.8 Pd–Pd (2.67 to 3.03 Å) and 9.9 Pd–Ge (2.50 to 2.86 Å) bonds per nm², for the two new faces together.", "The slab is bare and stoichiometric. A learned potential (PET-OMat) chose its cut and starting positions, from which r²SCAN relaxed it. A reconstruction may have been missed, and no other thickness was tried."], "structure": {"cell": {"a": 5.027, "b": 6.525, "c": 7.48, "alpha": 69.4, "beta": 78.65, "gamma": 80.85}, "sites": [["Pd", "1a", 0, 0, 0], ["Pd", "2i", 0.054, 0.4179, 0.7069], ["Pd", "2i", 0.2144, 0.1801, 0.2214], ["Pd", "2i", 0.252, 0.5949, 0.9465], ["Pd", "2i", 0.2759, 0.0005, 0.6457], ["Pd", "2i", 0.4432, 0.3889, 0.3932], ["Pd", "2i", 0.4797, 0.8021, 0.1409], ["Ge", "2i", 0.1614, 0.7846, 0.4466]], "relaxed_in": "r²SCAN", "starting_structure": "a calculated one from the Alexandria database", "slab": {"atoms": 75, "thickness_A": 11.1, "surface_cell": {"a": 5.03, "b": 20.02, "gamma": 89.5}}}, "values": {"surface_energy_J_per_m2": 1.39, "work_function_eV": 5.02, "tensile_surface_stress_averaged_over_directions_N_per_m": 2.2, "outer_atoms_move_out_from_slab_middle_A": {"Ge": {"least": -0.14, "greatest": 0.03}, "Pd": {"least": -0.19, "greatest": 0.18}}}, "ground_state": {"method": "r²SCAN", "program": "dft", "energy_above_hull_meV_per_atom": 32, "magnetic_order": "none"}, "run_times": {"this_property": ["The learned potential PET-OMat, first guess at the structure, which DFT may not use (15 atoms): 12 s on 4 vCPUs (AMD EPYC).", "The learned potential PET-OMat, screening and relaxations of candidate slabs, 4 runs (at most 112 atoms): from 34 s (1 face) to 5.0 min (19 faces) on 16 vCPUs (AMD EPYC), summing to 7.7 min.", "r²SCAN relaxation in a fixed cell, 3 runs (75 atoms, cell with vacuum, 5 steps): from 2.6 min to 3.7 min (both of those: 15 k-points) on 16 vCPUs (AMD EPYC), summing to 9.4 min.", "r²SCAN single point, 3 runs: from 44 s (15 atoms, 1,050 k-points) to 3.2 min (75 atoms, 33 k-points, cell with vacuum) on 16 vCPUs (AMD EPYC), summing to 6.9 min.", "r²SCAN single point, 2 runs (15 atoms): 2.3 min (990 k-points) and 4.3 min (928 k-points) on 4 vCPUs (Intel Xeon 6975P-C).", "r²SCAN single point (75 atoms, 35 k-points, cell with vacuum): 7 s on one H100 GPU.", "Together these used 6.9 vCPU-hours and 7 s of an H100.", "These runs were for 3 cuts of its faces together."]}}